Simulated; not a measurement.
{"formula": "ZrTi2O", "space_group": "Cmmm", "property": "vacancy", "of": {"defect": "O vacancy", "charge": 0}, "method": {"name": "r²SCAN supercell, relaxed in a fixed cell", "program": "dft", "known_error": "In 25 pure metals the vacancy's energy was 0.3 eV from the measured one on average and up to 1.1 eV off, and O's in twelve oxides 0.8 eV and up to 1.9; no alloy or metallic compound was checked, and of magnetic compounds only two oxides, whose O vacancies were 0.3 and 0.9 eV too high."}, "notes": ["It is in a supercell of 48 atoms that repeats every 9.3 Å.", "In the compound the chemical potential of O is at most its element's, and wherever it is lower, the vacancy costs less by as much."], "caution": "The crystal's structure or ground state is in some doubt; see the notes after the results.", "structure": {"cell": {"a": 4.664, "b": 8.401, "c": 3.022}, "sites": [["Zr", "2a", 0, 0, 0], ["Ti", "4j", 0, 0.3293, 0.5], ["O", "2b", 0.5, 0, 0]], "relaxed_in": "r²SCAN", "starting_structure": "a calculated one from the Materials Project"}, "values": {"formation_energy_with_its_atom_put_in_its_element_eV": 6.4, "the_same_with_no_atom_moved_eV": 6.43, "element_as": "O₂ molecules", "change_of_net_moment_muB": 0.0}, "ground_state": {"method": "r²SCAN", "program": "dft", "energy_above_hull_meV_per_atom": 0, "magnetic_order": "none"}, "notes_on_the_results": {"notes": ["Relaxing moves the nearest atoms: 4 Ti by 0.01 Å outwards; 2 Zr by 0.02 Å outwards.", "A learned potential (PET-OMat) gave DFT its first guess, and found no other low minimum by pushing the atoms around this vacancy.", "The remaining notes are on the crystal's structure and ground state.", "Learned potentials relaxed some other structures of this formula and put them higher, and DFT didn't calculate them, so one may still be lower."]}, "run_times": {"this_property": ["The learned potential PET-OMat, relaxations of a supercell with a vacancy (47 atoms, 1 defect position): 35 s on 16 vCPUs (AMD EPYC).", "r²SCAN relaxation in a fixed cell, 2 runs (3×3×3 k-mesh, 4 steps): 19 s (48 atoms) and 22 s (47 atoms) on 16 vCPUs (AMD EPYC).", "r²SCAN single point, 3 runs (47 atoms): from 32 s (3×3×3 k-mesh, spin-polarised) to 75 s (240 k-points) on 16 vCPUs (AMD EPYC), summing to 2.4 min.", "r²SCAN single point, 3 runs: from 3 s (4 atoms, 324 k-points) to 70 s (47 atoms, 3×3×3 k-mesh) on 4 vCPUs, summing to 90 s.", "Together these used 65 vCPU-minutes.", "Its runs, timed or not, include those on the perfect crystal, but not any shared ones behind its element's energy."]}}